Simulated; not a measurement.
{"formula": "Cs2ZrAs2O6", "space_group": "P-3m1", "property": "spin–orbit splittings at the band edges", "method": {"name": "r²SCAN with spin–orbit coupling", "program": "dft", "known_error": "In our tests on 11 semiconductors with no atom heavier than tellurium, r²SCAN's split-off energies were typically 5% under the measured ones (in Carrier and Wei, arXiv:cond-mat/0403409), while its gaps are usually too narrow, and its spin splittings have had only one test against measurement (Sakano et al., arXiv:1205.3005)."}, "notes": ["The bands, and so the gap, were made self-consistent with spin–orbit coupling, with no atom moved.", "The crystal has an inversion, which with time reversal keeps every level twofold, so no band's spins are split.", "Coordinates of k are in the reciprocal axes of the conventional cell.", "The remaining notes are on the crystal's structure and ground state.", "The gap in r²SCAN is typically 20 to 30% too narrow, by our tests."], "structure": {"cell": {"a": 5.729, "c": 7.246}, "sites": [["Cs", "2d", "1/3", "2/3", 0.3922], ["Zr", "1a", 0, 0, 0], ["As", "2d", "1/3", "2/3", 0.9323], ["O", "6i", 0.1727, 0.8273, 0.8229]], "relaxed_in": "r²SCAN", "starting_structure": "a calculated one, made by putting other elements into a structure from the Materials Project or the Crystallography Open Database and relaxing it with the learned potential PET-OMat"}, "values": {"r²SCAN_gap_without_the_coupling_eV": 3.51, "r²SCAN_gap_with_the_coupling_eV": 3.51, "valence_top_at": "near k = (0.42, 0.17, 0.5)", "conduction_bottom_at": "Γ", "valence_spin_splitting_meV": 0, "valence_spin_splitting_coefficient_α_eV_Å": 0, "conduction_spin_splitting_meV": 0, "conduction_spin_splitting_coefficient_α_eV_Å": 0}, "ground_state": {"method": "r²SCAN", "program": "dft", "energy_above_hull_meV_per_atom": 28, "magnetic_order": "none"}, "notes_on_the_results": {"notes": ["Without the coupling, neither edge is a threefold level that lies clear of the other bands, so no split-off energy is given."]}, "run_times": {"this_property": ["r²SCAN+SOC single point with band energies (11 atoms, 4×4×4 k-mesh, with a search for the band edges over many further k-points): 6 s on 16 vCPUs (Intel Xeon)."]}}